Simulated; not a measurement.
{"formula": "YIrF6", "space_group": "R-3", "property": "spin–orbit splittings at the band edges", "method": {"name": "r²SCAN with spin–orbit coupling", "program": "dft", "known_error": "In our tests on 11 semiconductors with no atom heavier than tellurium, r²SCAN's split-off energies were typically 5% under the measured ones (in Carrier and Wei, arXiv:cond-mat/0403409), while its gaps are usually too narrow, and its spin splittings have had only one test against measurement (Sakano et al., arXiv:1205.3005)."}, "notes": ["The bands, and so the gap, were made self-consistent with spin–orbit coupling, with no atom moved.", "The crystal has an inversion, which with time reversal keeps every level twofold, so no band's spins are split.", "Coordinates of k are in the reciprocal axes of the conventional cell.", "The remaining notes are on the crystal's structure and ground state.", "In our tests on compounds of Rh, Ir, Pd, Pt or Au with oxygen or a halogen, the gap in r²SCAN was typically 30 to 50% narrower than HSE06's, which may itself be too wide.", "With spin–orbit coupling a gap in r²SCAN is usually too narrow, so it needn't be nearer the real one than the gap without."], "values": {"r²SCAN_gap_without_the_coupling_eV": 2.85, "r²SCAN_gap_with_the_coupling_eV": 2.49, "valence_top_at": "zone-boundary point k = (0, 0, 1.5)", "conduction_bottom_at": "zone-boundary point k = (0, 0.5, 1)", "valence_split_off_energy_eV": 0.77, "valence_spin_splitting_meV": 0, "valence_spin_splitting_coefficient_α_eV_Å": 0, "conduction_spin_splitting_meV": 0, "conduction_spin_splitting_coefficient_α_eV_Å": 0}, "structure": {"cell": {"a": 5.279, "c": 14.838}, "sites": [["Y", "3a", 0, 0, 0], ["Ir", "3b", 0, 0, 0.5], ["F", "18f", 0.0193, 0.3719, 0.2474]], "relaxed_in": "r²SCAN", "starting_structure": "a calculated one from the Alexandria database"}, "ground_state": {"method": "r²SCAN", "program": "dft", "energy_above_hull_meV_per_atom": 73, "magnetic_order": "none"}, "notes_on_the_results": {"notes": ["Without the coupling, the valence edge at the zone-boundary point k = (0, 0, 1.5) has three levels within 44 meV. With it, the second pair of levels there lies 763 meV lower than the first, and the third 777 meV lower. That fits one threefold level which the crystal field has split, with a split-off energy of 769 meV, though the levels' orbitals weren't examined. The coupling has the reverse of its sign in p orbitals, so papers often give this energy a minus sign.", "Without the coupling, the conduction edge isn't a threefold level that lies clear of the other bands, so it gets no split-off energy."]}, "run_times": {"this_property": ["r²SCAN+SOC single point with band energies (8 atoms, 98 k-points, with a search for the band edges over many further k-points): 6 s on 16 vCPUs (AMD EPYC)."]}}